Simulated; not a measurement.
{"formula": "Zr6Ir5Cu", "space_group": "Immm", "property": "optical response and colour of a metal", "method": {"name": "r²SCAN", "program": "dft", "known_error": "In our tests on 21 metals, its reflectance near 633 nm missed the measured one by 4 percentage points in the median, but by 19 to 28 in copper, TiN and AuAl₂, and in an earlier test by 38 in VN."}, "notes": ["The spectrum is that of independent particles, without local fields or spin–orbit coupling. The free electrons' damping isn't calculated, but taken as 0.1 eV. The transitions between bands are smeared by 0.1 eV, and their lifetimes, which would smooth peaks and dips, are left out.", "A reflectance is a flat surface's at normal incidence, and the colour is that of its mirror reflection in daylight. They and ε are means over polarisations. The film is free-standing and has that mean ε, and the sunlight is AM1.5G. The sphere is far smaller than the wavelength, and a value for a range is a mean over photon energy. The dip is the lowest clear local minimum from 390 to 750 nm, and its place is only rough.", "The lowest plasmon is taken as the first energy at which ε₁ rises through zero with an ε₂ under 2, or under 5 if that zero is sharp. The strongest peak of energy loss can lie far higher. Over 8 eV ε₁ often grazes zero, so the plasmon can be many eV wide, and another zero could have counted. Its energy hasn't been tested against measurement."], "structure": {"cell": {"a": 4.538, "b": 6.864, "c": 13.643}, "sites": [["Zr", "4g", 0, 0.2543, 0], ["Zr", "8l", 0, 0.2477, 0.3338], ["Ir", "2b", 0, 0.5, 0.5], ["Ir", "4i", 0, 0, 0.1643], ["Ir", "4j", 0.5, 0, 0.3295], ["Cu", "2c", 0.5, 0.5, 0]], "relaxed_in": "r²SCAN", "starting_structure": "a guess, made by putting other elements into a known structure and scaling its cell"}, "values": {"unscreened_plasma_energy_of_free_electrons_eV": 4.88, "least_unscreened_plasma_energy_over_polarisations_eV": 4.34, "polarisation_of_plasmon_and_onset": "along b", "lowest_plasmon_eV": 14.52, "interband_onset_eV": null, "reflectance_percent": {"450 nm": 37, "550 nm": 48, "633 nm": 58, "650 nm": 59}, "permittivity_at_633_nm": {"ε1": -5.7, "ε2": 15}, "dip_in_reflectance": {"wavelength_nm": 470, "reflectance_percent": 36}, "interband_ε2": {"0.5 eV": 58, "0.75 eV": 39, "1 eV": 36, "1.25 eV": 36, "1.5 eV": 23, "2 eV": 14, "3 eV": 12, "5 eV": 14}, "plasmonic_quality_−ε1/ε2_at_633_nm": 0.38, "colour_CIELAB": {"L*": 75, "a*": 6, "b*": 13, "C*": 15}, "sunlight_absorbed_by_an_opaque_piece_percent": 40, "daylight_through_a_10_nm_film_percent": 35, "width_of_hyperbolic_range_eV": 0.0, "absorption_of_a_small_sphere_in_water_um2_per_um3": {"400 to 700 nm": 17, "700 to 1350 nm": 4.9}, "mean_interband_ε2_from_800_to_2500_nm": 37}, "ground_state": {"method": "r²SCAN", "program": "dft", "energy_above_hull_meV_per_atom": 96, "magnetic_order": "none"}, "notes_on_the_results": {"notes": ["The free electrons' plasma energy is 4.88 eV (4.4 along a, 5.8 along b and 4.3 along c). The plasmon is given for light polarised along b, where the crystal conducts best. That polarisation's ε₁ first rises through zero at 2.39 eV, but with an ε₂ of 7.4 that is too damped to count as a plasmon. The lowest zero that is sharp, or has little loss, is the plasmon at 14.52 eV.", "Up to 8 eV, the mean ε₂ of the transitions between bands has a local peak of 18 at 4.3 eV. For light polarised along b, the ε₂ of the transitions between bands is already over 1 at 0.3 eV, the lowest energy that is looked at, so no onset is given. A clear window, in which it stays under 1 just above the plasmon, is looked for only where the plasmon lies under 5 eV.", "At 633 nm, depending on the polarisation, it reflects 57% along a, 62% along b and 56% along c, a contrast of 6 points.", "Between 0.5 and 5 eV, a small sphere of it in water absorbs with its most prominent peak at 2.36 eV, where its cross-section for each volume is 23 μm² per μm³ and ε is −0.44 + 7.5i for the polarisation that absorbs most. By 5 eV that cross-section has risen further, to 40. The sphere's plasmon needs ε₁ near −3.5 and a small ε₂.", "From 4.34 eV to 4.58 eV, ε₁ is negative for one polarisation and positive for another, and that is the widest of several such stretches. But to count as hyperbolic it has to be larger in size than ε₂ in both, and no such range is 0.05 eV wide. Within that stretch it comes nearest at 4.44 eV, where ε is −1.6 + 18i along a, 1.8 + 19i along b and −1.1 + 17i along c."]}, "run_times": {"this_property": ["r²SCAN single point with independent-particle optics (12 atoms, 320 k-points, 160-point k-mesh for the optics, 209 bands, k·p interpolation between the k-points): 5.5 min on 4 vCPUs (Intel Xeon)."]}}